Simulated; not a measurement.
{"formula": "Ba3(BO3)P", "space_group": "P6_3/mmc", "property": "point defect", "of": {"defect": "Si on B's site"}, "method": {"name": "r²SCAN supercell at one k-point, searched from several starting structures in PBEsol, relaxed in VASP, given its energies by single points in our DFT code, corrected for its size, and set against HSE06's band edges", "program": "VASP 6.6.1 for the supercells' structures, with our DFT code for their energies, our DFT code for the band edges and the permittivity, and pydefect 0.10.1 for the correction", "known_error": "Twenty donors' levels were 0.15 eV from measured ones on average, but the seven deeper than 0.1 eV were 0.4 off and the worst 1.4, and localised holes were up to 0.8 eV too deep; formation energies were 0.5 eV off for Schottky and Frenkel pairs, nearly all in halides, and a like calculation of neutral oxygen vacancies was 0.8 eV off. All those tests but the oxygen vacancies' had VASP's energies for the supercells, and not our DFT code's. The cells weren't relaxed again in our DFT code, which would usually change the energies only slightly."}, "notes": ["Charges from +1 to −1 were calculated, in a supercell of 48 atoms whose images lie 9.6 Å apart. There, at one mean-value k-point, away from Γ, VASP relaxed eight defect structures with PBEsol, and then, with r²SCAN, the best at each charge that the defect held. A relaxation stops, often at its first step in the second functional, once it is predicted to gain under 4 meV more in the first or 8 meV in the second, and that gain is counted. One that runs out of steps may have up to 50 meV left. The size correction (after Kumagai and Oba) uses a static permittivity of 14.5 to 15.4 by axis.", "O₂ is taken as no richer than at 1000 K and 1 bar, and all else is at 0 K.", "The remaining notes are on the crystal's structure and ground state.", "The gap in r²SCAN is typically 20 to 30% too narrow, by our tests."], "caution": "Some of these results are doubtful; see the notes after them.", "structure": {"cell": {"a": 5.515, "c": 13.615}, "sites": [["Ba", "2b", 0, 0, 0.25], ["Ba", "4f", "1/3", "2/3", 0.5989], ["B", "2c", "1/3", "2/3", 0.25], ["P", "2a", 0, 0, 0], ["O", "6h", 0.4785, 0.957, 0.25]], "relaxed_in": "r²SCAN", "starting_structure": "a measured one from the Crystallography Open Database"}, "values": {"host_band_gap_eV": 2.27, "stable_charges": [1, 0, -1], "transition_levels": [{"charges": "+1/0", "above_valence_band_eV": null, "below_conduction_band_eV": null}, {"charges": "0/-1", "above_valence_band_eV": 1.09, "below_conduction_band_eV": 1.18, "kind": "hole localised at the defect"}], "formation_energy_with_fermi_level_at_valence_band_top_eV": {"+1": 1.18, "0": 1.69, "-1": 2.79}, "formation_energy_with_fermi_level_in_mid_gap_eV": 1.65, "growth_for_these_energies": {"favours_the_defect": "most", "chemical_potentials_from_elements_at_0_K_eV": {"Si": -0.86, "B": -0.43}, "in_equilibrium_with": ["solid Ba₃P₂ from the Materials Project", "solid BaB₆ from the Materials Project", "solid Ba₄P₃ from the Materials Project", "solid Ba₂SiO₄ from the Materials Project"]}, "unpaired_electrons": {"+1": 0, "0": 1, "-1": 0}}, "ground_state": {"method": "r²SCAN", "program": "our DFT code", "energy_above_hull_meV_per_atom": 0, "magnetic_order": "none"}, "notes_on_the_results": {"notes": ["Aligned by the mean electrostatic potential, HSE06's valence-band top lies 0.34 eV below r²SCAN's, and its conduction-band bottom 0.21 eV above r²SCAN's, whose gap is 1.73 eV with the supercell's settings. Unless it is said below, a deep level stays put while those edges move, so its depth changes by that edge's shift.", "The formation energies and levels are from single points in our DFT code with r²SCAN, at the same k-point, on the structures that VASP relaxed: the perfect cell's and the defect's at charges of +1, 0 and −1, and also as the trapped hole distorts it. The elements' energies are our DFT code's too, as the chemical potentials are. The structures, the spins, the orbitals that decide which states count and the relaxation that follows a capture are VASP's. So are r²SCAN's own gap and band edges above.", "The level (+1/0) isn't settled, since if the localised hole comes out too deep, it comes out too near the valence band. The crossing (+1/−1) doesn't depend on that, and lies 0.80 eV above the valence-band top. At the level (0/−1) the hole is localised on and around one Si (one with 3 O neighbours). Its energy is taken from the orbital that it empties, in the distorted cell with that orbital filled, since r²SCAN would spread it out, and moves with the valence-band top from r²SCAN to HSE06. In our tests holes that spread this far over their neighbours came out 0.2 to 0.3 eV too deep in a cell of the usual size.", "At a charge of +1, it has 3 O at 1.56 Å, where B had 3 O at 1.39 Å. At a charge of −1, it has 3 O at 1.67 Å, where B had 3 O at 1.39 Å, and lies 0.7 Å off the site. At a charge of 0 the defect has the localised hole. 28% of its orbital is on one Si, with 33% in all on three O and 6% on one Ba nearby. The Si's 3 bonds to O, of 1.67 Å, shorten by 0.04 Å.", "The following capture's numbers are only for information, and aren't settled, since the carrier is loosely trapped, and in GaN such a one's emission came out 0.8 eV too low. At a charge of 0 the defect can capture an electron from the conduction-band bottom, which frees 1.18 eV. The atoms then move, by 2.5 amu^½ Å in mass-weighted distance, and give 0.58 eV to phonons, so the emission peaks at 0.60 eV. Of that relaxation, 0.17 eV is the correction for the cell's size, mostly for the ions' polarisation beyond it. The motion and its forces are only those within the cell. By the forces that set off that motion, the phonons' mean energy is 58 meV, and so the Huang–Rhys factor is 10. That makes the band 0.43 eV wide at half its height in the cold, and 0.48 eV at 300 K. The two states' parabolas cross 0.16 eV up, which is the classical barrier to capture without light. Any error in HSE06's gap passes into these energies.", "These numbers aren't settled, and are only for information. Counted from the valence-band top, the runs put the level (+1/0) at 0.52 eV.", "The charge 0 is stable by only 0.29 eV, which is within this method's error, so it may not be stable at all. Only the nearest neighbours are listed, so longer bonds may be left out."]}, "run_times": {"this_property": ["Our DFT code, r²SCAN single point, 6 runs: from 7 s (16 atoms, 32 k-points) to 33 s (48 atoms, 1 k-point, spin-polarised) on 4 vCPUs, summing to 2.1 min.", "Our DFT code, HSE06 single point with band energies (16 atoms, 32 k-points, bands at 1 k-point): 40 s on 16 vCPUs (AMD EPYC).", "Our DFT code, r²SCAN single point with band energies, 2 runs (16 atoms, 81 k-points): 11 s (bands at 4 k-points) and 15 s (bands at 13 k-points) on 4 vCPUs.", "Our DFT code, r²SCAN DFPT Γ-point phonons, permittivity and Born charges with their ground state (16 atoms, 50 k-points, further k-points of its own for the field's response): 51 s on 16 vCPUs (AMD EPYC).", "pydefect, finite-size charge corrections, 13 runs: 2 to 3 s each on 4 vCPUs, summing to 29 s.", "Its runs, timed or not, include those on the perfect crystal, and any on an element, but not those behind its hull of competing phases."]}}